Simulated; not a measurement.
{"formula": "La2Zn2SbAsO2", "space_group": "P4mm", "property": "refractive index and optical absorption", "method": {"name": "r²SCAN by independent particles, moved to HSE06's gap, without excitons, local fields, phonons or spin–orbit coupling", "program": "dft", "known_error": "In our tests on 54 crystals with direct gaps over 1.2 eV, it missed the refractive index measured below the gap by 3% on average, while Abbe numbers were about a quarter too high, and absorption near the edge was often only half the measured."}, "notes": ["If p, d or f levels of Sb form a band edge, spin–orbit coupling mixes them, which can brighten a weak or forbidden transition, though not one that parity forbids, and can shrink the spread between polarisations. r²SCAN misplaces the f levels of La, so the transitions from or to them are unreliable.", "The remaining notes are on the crystal's structure and ground state.", "The ground state's two gaps alone don't show whether spin–orbit coupling has inverted the bands.", "With spin–orbit coupling a gap in r²SCAN is usually too narrow, unless the bands are inverted, so it needn't be nearer the real one than the gap without."], "caution": "Some of these results are doubtful; see the notes after them.", "values": {"refractive_index_at_long_wavelengths": 3.09, "electronic_permittivity": 9.53, "refractive_index_at_589_nm": 3.55, "refractive_index_at_589_nm_by_polarisation": {"across c": 3.66, "along c": 3.31}, "birefringence_at_long_wavelengths": 0.181, "birefringence_at_589_nm": 0.352, "abbe_number": null, "onset_of_direct_absorption_at_1_per_μm_eV": 2.19, "onset_above_band_gap_eV": 1.34, "onset_of_direct_absorption_at_10_per_μm_eV": 2.66, "direct_absorption_at_589_nm_per_μm": 0.33, "efficiency_of_an_ideal_solar_cell_0.5_μm_thick_by_direct_absorption_percent": 10.6}, "structure": {"cell": {"a": 4.158, "c": 9.367}, "sites": [["La", "1a", 0, 0, 0], ["La", "1b", 0.5, 0.5, 0.2537], ["Zn", "2c", 0.5, 0, 0.6485], ["Sb", "1a", 0, 0, 0.4647], ["As", "1b", 0.5, 0.5, 0.8113], ["O", "2c", 0.5, 0, 0.1279]], "relaxed_in": "r²SCAN", "starting_structure": "a calculated one from the Open Quantum Materials Database"}, "ground_state": {"method": "r²SCAN", "program": "dft", "energy_above_hull_meV_per_atom": 7, "magnetic_order": "none"}, "notes_on_the_results": {"notes": ["Every transition is moved up by 0.40 eV, which makes the least direct gap 0.86 eV, as in HSE06. That is also its band gap.", "The transition across r²SCAN's least direct gap, at Γ, is weak: its Kane energy 2|p|²/m is 0.22 eV, as a mean over polarisations (0.32 across c and 0.00 along c). That is summed over the 2 transitions within about 0.03 eV of the lowest. The first transition at that point whose mean Kane energy is 1 eV or more lies 1.68 eV higher.", "Direct absorption that is under 1 per μm, but can still matter in a thick piece, begins at the least direct gap of 0.86 eV.", "Some polarisation reaches 1 per μm at 2.18 eV, and at 2.48 eV all of them do, a spread of 0.30 eV. By axis, it is first reached at 2.18 eV across c and 2.48 eV along c.", "Up to 8 eV, the mean ε₂, smoothed, has peaks of 0.22 at 1.1 eV and 22 at 4.1 eV.", "Light of 589 nm lies above the direct gap, so the index there is the real part of a complex one, which we haven't tested and which can change fast with the wavelength. The mean index rises by 0.4771 from 656 to 486 nm, for an Abbe number of 5.4, which doesn't count, since the crystal absorbs at or near those wavelengths.", "Sunlight (AM1.5G) offers 52.2 mA/cm² above the band gap of 0.86 eV, of which a film 500 nm thick on a mirror, with no reflection at its front, absorbs 21.1. With only the radiative loss of a perfect absorber with that gap, a film's efficiency would be 10.6%.", "Spin–orbit coupling, which is left out, narrows the least direct gap by 0.20 eV, and may move the onsets by as much. The absorption at 589 nm could then be much stronger.", "The onsets share the error of HSE06's gap. In our tests on 27 semiconductors to which it gave under 1 eV, HSE06 missed the measured gap by 0.2 eV on average.", "The remaining notes are on the crystal's structure and ground state.", "In r²SCAN, a gap as narrow as this crystal's is often half the real one, or less."]}, "run_times": {"this_property": ["HSE06 single point with band energies (8 atoms, 147 k-points, bands at 3 k-points): 28 s on 16 vCPUs (AMD EPYC).", "r²SCAN single point with independent-particle optics, 2 runs (8 atoms, 196 k-points): 18 s (1 k-point for the optics, 35 empty bands) and 4.1 min (56 empty bands) on 4 vCPUs (AMD EPYC).", "Together these used 25 vCPU-minutes."]}}